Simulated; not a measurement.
{"formula": "LiAlBr4", "space_group": "I-4", "property": "effective masses", "method": {"name": "r²SCAN+rVV10 without spin–orbit coupling or phonons, as the bare bands' conductivity masses, averaged over each edge's carriers at 300 K", "program": "The DFT code and BoltzTraP2 26.3.1", "known_error": "We have no test on bands as narrow as its holes', whose masses depend strongly on the functional, and whose real carriers often hop as small polarons, while in our tests the electrons' masses of 12 semiconductors were 8% off HSE06's."}, "notes": ["A carrier's mass is the harmonic mean over directions.", "The distance to the next band is the least at one k-point, among the states within 0.1 eV of the edge.", "Coordinates of k are in the reciprocal axes of the conventional cell.", "The remaining notes are on the crystal's structure and ground state.", "The gap of a halide in r²SCAN+rVV10 is typically 25 to 35% too narrow, by our tests."], "structure": {"cell": {"a": 5.766, "c": 10.722}, "sites": [["Li", "2a", 0, 0, 0], ["Al", "2c", 0, 0.5, 0.25], ["Br", "8g", 0.2429, 0.2748, 0.128]], "relaxed_in": "r²SCAN+rVV10", "starting_structure": "a calculated one from the Open Quantum Materials Database"}, "values": {"electron_mass_mₑ": 0.42, "electron_masses_by_direction_mₑ": {"in the ab plane": 0.41, "along c": 0.43}, "electron_density_of_states_mass_mₑ": 0.41, "effective_density_of_conduction_states_at_300_K_per_cm3": 6.5e+18, "conduction_bottom_at": "Γ", "distance_to_the_next_conduction_band_eV": 0.81, "hole_mass_mₑ": 4.0, "hole_masses_by_direction_mₑ": {"in the ab plane": 4.6, "along c": 3.2}, "hole_density_of_states_mass_mₑ": 6.4, "effective_density_of_valence_states_at_300_K_per_cm3": 4e+20, "valence_top_at": "zone-boundary point k = (0.5, 0.5, 0)", "distance_to_the_next_valence_band_eV": 0.08}, "ground_state": {"method": "r²SCAN+rVV10", "program": "dft", "energy_above_hull_meV_per_atom": 7, "magnetic_order": "none"}, "notes_on_the_results": {"notes": ["The remaining notes are on the crystal's structure and ground state.", "The crystal lies 7 meV per atom above another structure of this formula, one built by analogy with a form of LiGaBr₄, in space group P2_1/c."]}, "run_times": {"this_property": ["r²SCAN+rVV10 single point with band energies, 2 runs (6 atoms, 4×4×4 k-mesh): 4 s (bands at 24 k-points) and 9 s (bands at 48 k-points) on 4 vCPUs (AMD EPYC).", "r²SCAN+rVV10 single point with band energies, 4 runs (6 atoms, 4×4×4 k-mesh): from 5 s (bands at 261 k-points) to 8 s (bands at 290 k-points) on 16 vCPUs (AMD EPYC), summing to 25 s.", "BoltzTraP2, band interpolation and Boltzmann transport (6 atoms, 5 bands, 583 irreducible k-points): 20 s on 4 vCPUs (Intel Xeon).", "Together these used 8.9 vCPU-minutes."]}}